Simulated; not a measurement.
{"formula": "Y2FeCu", "space_group": "Amm2", "property": "magnetic moments under pressure", "method": {"name": "r²SCAN, from cells of slightly less and more volume with the shape and atoms relaxed, at 0 K", "program": "dft", "known_error": "In our tests of r²SCAN on three strongly magnetic metals, the net moment's fall with pressure was within 12% of the measured one in two of them, but three times too small in YFe₂, and in 29 crystals whose d ln m/d ln V was 1 or more, another meta-GGA found no magnetic order in half, and typically differed by a factor of two in the rest."}, "notes": ["The remaining notes are on the crystal's structure and ground state.", "r²SCAN puts the magnetic metals Cr, Fe and Co too low in energy beside many of their compounds, so one that has been made can seem unstable, most of all where that element is among its competing phases.", "r²SCAN can give a metal moments that are too large, or that the real one lacks, and can choose the wrong order."], "values": {"log_moment_slope_with_log_volume": 0.75, "hydrostatic_bulk_modulus_GPa": 66.0}, "structure": {"cell": {"a": 4.082, "b": 4.006, "c": 10.684}, "sites": [["Y", "2a", 0, 0, 0], ["Y", "2b", 0.5, 0, 0.2887], ["Fe", "2a", 0, 0, 0.7072], ["Cu", "2b", 0.5, 0, 0.578]], "relaxed_in": "r²SCAN", "starting_structure": "a calculated one from the Alexandria database"}, "ground_state": {"method": "r²SCAN", "program": "dft", "energy_above_hull_meV_per_atom": 107, "magnetic_order": "antiferromagnetic"}, "notes_on_the_results": {"notes": ["With 2% less and more volume (steps of 0.02 in ln V), and the shape and atoms relaxed, in the same magnetic order, the pressure changes by +1.37 and −1.27 GPa, which is a bulk modulus of 66.0 GPa. Each 1% of volume changes a by 0.26%, b by 0.37% and c by 0.37%.", "The integral of the spin density's size, which is 1.10 μB per atom, changes by −1.54% when squeezed and by +1.47% when stretched, so d ln m/d ln V is 0.75."]}, "run_times": {"this_property": ["r²SCAN relaxation in a fixed cell, 8 runs (8 atoms, 486 k-points, spin-polarised): from 31 s (1 step) to 50 s (3 steps) on 16 vCPUs (Intel Xeon), summing to 5.2 min."]}}